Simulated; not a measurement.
{"formula": "CoNi12Rh3", "space_group": "P4/mmm", "property": "band gap", "method": {"name": "HSE06, without phonons or spin–orbit coupling", "program": "dft", "known_error": "In our tests HSE06 closed several narrow gaps, of up to 0.3 eV, and an optical one of 0.75 eV. A zero can also be false where the real crystal has a lower symmetry."}, "notes": ["The remaining notes are on the crystal's structure and ground state.", "r²SCAN puts the magnetic metals Cr, Fe and Co too low in energy beside many of their compounds, so one that has been made can seem unstable, most of all where that element is among its competing phases.", "r²SCAN can give a metal moments that are too large, or that the real one lacks, and can choose the wrong order."], "caution": "The crystal's structure or ground state is in some doubt; see the notes after the results.", "structure": {"cell": {"a": 3.578, "c": 14.145}, "sites": [["Co", "1a", 0, 0, 0], ["Ni", "1c", 0.5, 0.5, 0], ["Ni", "1d", 0.5, 0.5, 0.5], ["Ni", "2h", 0.5, 0.5, 0.2464], ["Ni", "4i", 0, 0.5, 0.1181], ["Ni", "4i", 0, 0.5, 0.3727], ["Rh", "1b", 0, 0, 0.5], ["Rh", "2g", 0, 0, 0.2451]], "relaxed_in": "r²SCAN", "starting_structure": "a calculated one from the Alexandria database"}, "values": {"band_gap_eV": 0.0}, "ground_state": {"method": "r²SCAN", "program": "dft", "energy_above_hull_meV_per_atom": 17, "band_gap_eV": 0.0, "magnetic_order": "ferromagnetic"}, "notes_on_the_results": {"notes": ["Neither spin has a gap at the Fermi level in HSE06.", "The remaining notes are on the crystal's structure and ground state.", "The ground state leaves out spin–orbit coupling, which is strong on Rh, and can change or remove the moments, and with them the order and any gap."]}, "run_times": {"this_property": ["HSE06 single point with band energies (16 atoms, 98 k-points, bands at 14 k-points, spin-polarised): 27 min on 16 vCPUs (Intel Xeon).", "HSE06 single point (16 atoms, 98 k-points, spin-polarised): 12 min on 16 vCPUs (Intel Xeon).", "Together these used 10 vCPU-hours."]}}